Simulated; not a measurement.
{"formula": "B", "space_group": "Pnnm", "property": "point defect", "of": {"defect": "interstitial B"}, "method": {"name": "r²SCAN supercell at one k-point, searched from several starting structures in PBEsol, corrected for its size, and set against HSE06's band edges", "program": "VASP 6.6.1, with our DFT code for the band edges and the permittivity, and pydefect 0.10.1 for the correction", "known_error": "This sort of defect wasn't checked systematically, but donors' levels deeper than 0.1 eV were 0.4 eV from measured ones on average, and anion vacancies' 0.6 eV; formation energies were 0.5 eV off for Schottky and Frenkel pairs, nearly all in halides, and a like calculation of neutral oxygen vacancies was 0.8 eV off."}, "notes": ["The remaining notes are on the crystal's structure and ground state.", "A real form can lie above another if it is made at high pressure or temperature. DFT can also misrank two forms, as r²SCAN puts rutile above anatase, and hcp Co above bcc.", "The gap in r²SCAN is typically 20 to 30% too narrow, by our tests."], "caution": "Some of these results are doubtful; see the notes after them.", "structure": {"cell": {"a": 5.032, "b": 5.6, "c": 6.935}, "sites": [["B", "4g", 0.1479, 0.2292, 0], ["B", "4g", 0.3302, 0.9807, 0], ["B", "4g", 0.3357, 0.4924, 0], ["B", "8h", 0.1531, 0.4072, 0.2081], ["B", "8h", 0.1606, 0.7192, 0.1253]], "relaxed_in": "r²SCAN", "starting_structure": "a calculated one from the Materials Project"}, "values": {"host_band_gap_eV": 2.21, "stable_charges": [3, 2, 1, 0], "further_charges_may_be_stable": true, "transition_levels": [{"charges": "+3/+2", "above_valence_band_eV": 0.41, "below_conduction_band_eV": 1.8}, {"charges": "+2/+1", "above_valence_band_eV": 0.49, "below_conduction_band_eV": 1.73}, {"charges": "+1/0", "above_valence_band_eV": 2.17, "below_conduction_band_eV": 0.04, "kind": "shallow donor"}], "formation_energy_with_fermi_level_at_valence_band_top_eV": {"+3": 1.69, "+2": 2.1, "+1": 2.59, "0": 4.76}, "formation_energy_with_fermi_level_in_mid_gap_eV": 3.7, "growth_for_these_energies": {"favours_the_defect": "most", "chemical_potentials_from_elements_at_0_K_eV": {"B": 0.0}, "in_equilibrium_with": ["elemental B"]}, "unpaired_electrons": {"+3": 0, "+2": 1, "+1": 0}, "capture_of_a_carrier": {"charge_before": 2, "captures": "electron", "zero_phonon_line_eV": 1.73, "relaxation_energy_eV": 0.45, "mean_phonon_energy_meV": null, "huang_rhys_factor": null, "classical_barrier_to_nonradiative_capture_eV": null, "emission_peak_if_radiative_eV": 1.28, "emission_width_at_300_K_eV": null}}, "ground_state": {"method": "r²SCAN", "program": "our DFT code", "energy_above_hull_meV_per_atom": 29, "magnetic_order": "none"}, "notes_on_the_results": {"notes": ["Charges from +3 to +1 were calculated, in a supercell of 112 atoms whose images lie 10.1 Å apart. There, at one mean-value k-point, away from Γ, VASP relaxed about 15 defect structures with PBEsol, and then, with r²SCAN, the best at each charge that the defect held. A relaxation stops, often at its first step in the second functional, once it is predicted to gain under 4 meV more in the first or 8 meV in the second, and that gain is counted. One that runs out of steps may have up to 50 meV left. The size correction (after Kumagai and Oba) uses a static permittivity of 9 to 21 by axis.", "Aligned by the mean electrostatic potential, HSE06's valence-band top lies 0.44 eV below r²SCAN's, and its conduction-band bottom 0.16 eV above r²SCAN's, whose gap is 1.61 eV with the supercell's settings. Unless it is said below, a deep level stays put while those edges move, so its depth changes by that edge's shift.", "The level (+1/0) is shallow: no supercell had that charge, and a hydrogen-like model with a calculated band mass of 0.51 free-electron masses binds it by roughly 0.043 eV.", "At a charge of +3, it has 9 B at 1.76 to 2.08 Å. At a charge of +2, with one unpaired electron, it has 8 B at 1.68 to 2.02 Å. At a charge of +1, it has 6 B at 1.54 to 1.82 Å.", "These energies put the crystal 29 meV per atom above its competing phases of other formulas, which is within the functional's error, so it is taken as level with them, which narrows the chemical potentials' range or fixes them.", "At a charge of +2 the defect can capture an electron from the conduction-band bottom, which frees 1.73 eV. The atoms then move, and give 0.45 eV to phonons, so the emission peaks at 1.28 eV. Of that relaxation, 0.05 eV is the correction for the cell's size, mostly for the ions' polarisation beyond it. The motion and its forces are only those within the cell. By the forces that set off that motion, the phonons' mean energy is 55 meV, and so the Huang–Rhys factor is 8.1. That makes the band 0.37 eV wide at half its height in the cold, and 0.42 eV at 300 K. The two states' parabolas cross 0.91 eV up, which is the classical barrier to capture without light. Any error in HSE06's gap passes into these energies. The final charge also has a metastable structure, and it wasn't tested whether the atoms would pass through that. If they do, the relaxation energy includes the further fall from it, and one pair of parabolas doesn't describe the move. So the phonons' energy, the Huang–Rhys factor, the width and the barrier are in doubt. In our tests in GaN, this method's emission peaks were 0.15 to 0.9 eV too low.", "No run was made at a charge of 0, so a deeper state there isn't ruled out. No run was made at a negative charge, since the search stops where PBEsol shows no level of the defect's own for more electrons, so such a state isn't ruled out.", "The size correction reaches 1.9 eV, so the energy at a charge of +3 is less sure. The level (+3/+2) lies inside r²SCAN's own valence band, and would leave the gap if it moved with that edge to HSE06's. The charge +2 is stable by only 0.04 eV, which is within this method's error, so it may not be stable at all. Each charge's spin was chosen in PBEsol, at a k-point that splits degenerate levels, so a higher one may be the true one. Only its likeliest places were calculated, so a lower one may have been missed. Only the nearest neighbours are listed, so longer bonds may be left out.", "The search started with this B in the crystal's open spaces, in a bond, and sharing a site with an atom of each element, though the outermost charges may have begun only in the open spaces. Where that left a charge with several likely forms, r²SCAN relaxed each, and chose among them. A lower form that none of the starts leads to isn't ruled out.", "The remaining notes are on the crystal's structure and ground state.", "Another structure of this formula, a measured one (COD 9017847) in space group R-3m, lies 29 meV per atom below the crystal."]}, "run_times": {"this_property": ["Our DFT code, r²SCAN single point (28 atoms, 48 k-points): 5 s on 4 vCPUs (AMD EPYC).", "Our DFT code, HSE06 single point with band energies (28 atoms, 54 k-points, bands at 7 k-points): 84 s on 16 vCPUs (AMD EPYC).", "Our DFT code, r²SCAN single point with band energies (28 atoms, 108 k-points, bands at 4 k-points): 21 s on 4 vCPUs (AMD EPYC 7R43).", "Our DFT code, r²SCAN DFPT Γ-point phonons, permittivity and Born charges with their ground state (28 atoms, 72 k-points, further k-points of its own for the field's response): 5 s on one H100 GPU.", "pydefect, finite-size charge corrections, 25 runs: 2 to 5 s each on 4 vCPUs, summing to 66 s.", "Its runs, timed or not, include those on the perfect crystal, and any on an element, but not those behind its hull of competing phases."]}}